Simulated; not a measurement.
{"formula": "BaAgAl2Sn", "space_group": "I4mm", "property": "Mössbauer parameters", "of": {"nucleus": "119Sn"}, "method": {"name": "r²SCAN", "program": "dft", "known_error": "In our tests its isomer shifts missed 27 measured ones by 0.12 mm/s on average, and its splittings were typically a quarter off, and too large for tin(II)."}, "notes": ["The parameters are for atoms at rest. Velocities are for the γ ray of 23.87 keV. The splitting has the sign of eQVzz, for the excited level's tabulated quadrupole moment Q of −132 mb (Stone, IAEA, INDC(NDS)-0833, 2021).", "The isomer shift is against CaSnO₃ or SnO₂, from the density at the nucleus by a straight line that is fitted to the measured shifts of 27 sites. How well it ranks similar crystals hasn't been tested.", "Spin–orbit coupling is left out, which can move the gradients at and beside Sn. In our tests it moved some heavy elements' by next to nothing, and Bi's in Bi₂Se₃ by over half."], "structure": {"cell": {"a": 4.556, "c": 12.045}, "sites": [["Ba", "2a", 0, 0, 0], ["Ag", "2a", 0, 0, 0.3696], ["Al", "4b", 0, 0.5, 0.2585], ["Sn", "2a", 0, 0, 0.6132]], "relaxed_in": "r²SCAN", "starting_structure": "a guess, made by putting other elements into another crystal's structure, and relaxing or resizing it with learned potentials"}, "values": {"sites": {"Sn": {"isomer_shift_mm_per_s": 1.96, "quadrupole_splitting_mm_per_s": 0.26, "Vzz_1e21_V_per_m2": -3.19, "asymmetry": 0, "Vzz_axis": "along c (towards a neighbouring Ag)"}}}, "ground_state": {"method": "r²SCAN", "program": "dft", "energy_above_hull_meV_per_atom": 6, "magnetic_order": "none"}, "notes_on_the_results": {"notes": ["By Löwdin's projections, Sn's valence shell holds 1.30 s and 2.92 p electrons, of which the p orbital along the axis of Vzz holds 1.05 electrons, and the two across it 0.94 each on average. These counts move charge from anions to cations, so they compare only between sites with like neighbours, and to about 0.03 electron. In our tests an imbalance of under 0.2 electron followed the gradient poorly. In a few test crystals an s electron was worth about +3.6 mm/s of shift, and a p electron −0.4."]}, "run_times": {"this_property": ["r²SCAN single point with electric field gradients, 2 runs (5 atoms): 21 s (1,600 k-points) and 39 s (3,200 k-points) on 4 vCPUs (AMD EPYC).", "r²SCAN single point (5 atoms, 864 k-points): 22 s on 4 vCPUs (AMD EPYC).", "Together these used 5.5 vCPU-minutes."]}}